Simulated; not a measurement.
{"formula": "Sc3MgO", "space_group": "Cm", "property": "Bader charges", "method": {"name": "r²SCAN, with Bader's analysis of the density", "program": "our DFT code", "known_error": "In our tests on over 100 crystals, our DFT code's and VASP's mean charges of an element differed by 0.01 e in the median, and by about 0.3 e at most, in perchlorates, where our DFT code's match a calculation with all the electrons."}, "notes": ["Sites are numbered by element in the order of the structure's list, and are given only where an element's atoms differ by 0.05 e or more.", "A Bader charge is not an oxidation state: in a salt it's usually smaller, and in an alloy it also counts how the atoms share the space.", "Our own script averages the atoms' charges, and gives any maximum of the density on a bond between two like atoms of a non-metal or metalloid to those atoms.", "Electrons between the atoms, as in an electride, count as an atom's unless the density has a maximum there."], "caution": "Some of these results are doubtful; see the notes after them.", "values": {"mean_charges_e": {"Sc": null, "Mg": null, "O": -1.56}, "charges_of_unlike_sites_e": {"O1": -1.62, "O2": -1.5}, "mean_basin_volumes_Å3": {"Sc": 20.4, "Mg": 13.2, "O": 13.2}, "electrons_outside_the_atoms_per_formula_unit": null}, "structure": {"cell": {"a": 10.578, "b": 6.518, "c": 7.735, "beta": 132.57}, "sites": [["Sc", "2a", 0, 0, 0], ["Sc", "2a", 0.0794, 0, 0.6494], ["Sc", "4b", 0.2336, 0.2527, 0.4835], ["Sc", "4b", 0.3357, 0.2528, 0.1648], ["Mg", "2a", 0.5037, 0, 0.9944], ["Mg", "2a", 0.5735, 0, 0.6536], ["O", "2a", 0.0336, 0, 0.3238], ["O", "2a", 0.1865, 0, 0.9856]], "relaxed_in": "r²SCAN", "starting_structure": "a calculated one from the Alexandria database"}, "ground_state": {"method": "r²SCAN", "program": "our DFT code", "energy_above_hull_meV_per_atom": 56, "magnetic_order": "ferromagnetic", "kind_of_order_is_decided_in_this_method": false}, "notes_on_the_results": {"notes": ["The density has maxima away from the nuclei, whose 1.16 electrons per formula unit belong to no atom.", "Some are so faint that a small change of the density could remove them. Sc has +0.63 e with them and about +0.35 without and Mg has +0.85 e with them and about +0.52 without, so these charges are not settled.", "The basins leave out 11% of the cell, where the density is under 0.001 electrons per bohr³ or belongs to no atom.", "The remaining notes are on the crystal's structure and ground state.", "The crystal lies 56 meV per atom above another structure of this formula, one from OQMD in space group Pm-3m.", "The magnetic order is undecided, since the lowest states are too close to rank with confidence. DFT often gives a metal weak moments that the real one lacks, so this one's may not be real."]}, "run_times": {"this_property": ["Our DFT code, r²SCAN single point with Bader charges (10 atoms, 8×8×8 k-mesh, spin-polarised): 78 s on 16 vCPUs (AMD EPYC)."]}}